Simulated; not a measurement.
{"formula": "Sr2Sn", "space_group": "Pnma", "property": "electric field gradients and quadrupole couplings", "method": {"name": "r²SCAN", "program": "dft", "known_error": "In our tests on 74 crystals, 83 quadrupole couplings of various elements lay typically 10% from the measured ones, and within 25% four times in five, though small ones can be far off."}, "notes": ["The gradients are for atoms at rest. Vzz is the tensor's principal value of largest size. A coupling is the size of eQVzz/h, for the isotope's tabulated quadrupole moment Q (Stone, IAEA, INDC(NDS)-0833, 2021). A site's number counts its element's sites in the structure's order.", "Spin–orbit coupling is left out, which can move the gradients at and beside Sn. In our tests it moved some heavy elements' by next to nothing, and Bi's in Bi₂Se₃ by over half."], "caution": "The crystal's structure or ground state is in some doubt; see the notes after the results.", "values": {"sites": {"Sr1": {"Vzz_1e21_V_per_m2": 2.31, "asymmetry": 0.33, "Vzz_axis": "at 22° to its shortest bond (to Sn)", "isotope": "87Sr", "quadrupole_coupling_size_MHz": 17.0, "highest_NQR_line_MHz": 2.81}, "Sr2": {"Vzz_1e21_V_per_m2": 2.72, "asymmetry": 0.22, "Vzz_axis": "towards a neighbouring Sn", "isotope": "87Sr", "quadrupole_coupling_size_MHz": 20.0, "highest_NQR_line_MHz": 3.33}, "Sn": {"Vzz_1e21_V_per_m2": 1.88, "asymmetry": 0.41}}}, "structure": {"cell": {"a": 8.461, "b": 5.377, "c": 10.101}, "sites": [["Sr", "4c", 0.0206, 0.25, 0.1794], ["Sr", "4c", 0.1544, 0.25, 0.5744], ["Sn", "4c", 0.2518, 0.25, 0.8941]], "relaxed_in": "r²SCAN", "starting_structure": "a measured one from the Crystallography Open Database"}, "ground_state": {"method": "r²SCAN", "program": "dft", "energy_above_hull_meV_per_atom": 0, "magnetic_order": "none"}, "notes_on_the_results": {"notes": ["The remaining notes are on the crystal's structure and ground state.", "Learned potentials relaxed some other structures of this formula and put them higher, and DFT didn't calculate them, so one may still be lower.", "At its size, the gap in r²SCAN is typically 20 to 40% too narrow, by our tests, and can be under half the real one."]}, "run_times": {"this_property": ["r²SCAN single point with electric field gradients (12 atoms, 90 k-points): 11 s on 4 vCPUs (AMD EPYC)."]}}